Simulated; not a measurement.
{"formula": "C8H10Br2N6Zn", "space_group": "P-1", "property": "spin–orbit splittings at the band edges", "method": {"name": "r²SCAN with spin–orbit coupling", "program": "dft", "known_error": "In our tests on 11 semiconductors with no atom heavier than tellurium, r²SCAN's split-off energies were typically 5% under the measured ones (in Carrier and Wei, arXiv:cond-mat/0403409), while its gaps are usually too narrow, and its spin splittings have had only one test against measurement (Sakano et al., arXiv:1205.3005)."}, "notes": ["The bands, and so the gap, were made self-consistent with spin–orbit coupling, with no atom moved.", "The crystal has an inversion, which with time reversal keeps every level twofold, so no band's spins are split.", "Coordinates of k are in the reciprocal axes of the conventional cell.", "The remaining notes are on the crystal's structure and ground state.", "In a crystal of molecules, the gap in r²SCAN+rVV10 was typically 35 to 45% narrower than by G₀W₀ in our tests."], "values": {"r²SCAN_gap_without_the_coupling_eV": 2.98, "r²SCAN_gap_with_the_coupling_eV": 2.98, "valence_top_at": "near k = (0.08, 0.17, 0)", "conduction_bottom_at": "zone-boundary point k = (0, 0.5, 0)", "valence_spin_splitting_meV": 0, "valence_spin_splitting_coefficient_α_eV_Å": 0, "conduction_spin_splitting_meV": 0, "conduction_spin_splitting_coefficient_α_eV_Å": 0}, "structure": {"cell": {"a": 6.566, "b": 7.246, "c": 15.152, "alpha": 79.89, "beta": 83.37, "gamma": 62.41}, "sites": [["Zn", "2i", 0.2322, 0.4236, 0.2552], ["C", "2i", 0.0049, 0.7325, 0.5901], ["C", "2i", 0.0347, 0.7479, 0.9814], ["C", "2i", 0.0968, 0.5844, 0.8532], ["C", "2i", 0.1634, 0.3709, 0.6256], ["C", "2i", 0.1899, 0.6177, 0.922], ["C", "2i", 0.2663, 0.5283, 0.4909], ["C", "2i", 0.2709, 0.2023, 0.0957], ["C", "2i", 0.2994, 0.3448, 0.5481], ["N", "2i", 0.0125, 0.5615, 0.6467], ["N", "2i", 0.1326, 0.0756, 0.3895], ["N", "2i", 0.1263, 0.7184, 0.5113], ["N", "2i", 0.131, 0.329, 0.1566], ["N", "2i", 0.1913, 0.1631, 0.0266], ["N", "2i", 0.4979, 0.1152, 0.103], ["H", "2i", 0.1252, -0.0503, 0.4305], ["H", "2i", 0.0938, 0.7814, 0.0381], ["H", "2i", 0.2072, 0.0545, 0.3277], ["H", "2i", 0.1669, 0.2373, 0.6721], ["H", "2i", 0.2057, 0.4853, 0.8037], ["H", "2i", 0.374, 0.5455, 0.9286], ["H", "2i", 0.3567, 0.5213, 0.4258], ["H", "2i", 0.4182, 0.1904, 0.5314], ["H", "2i", 0.3964, 0.9848, 0.9412], ["H", "2i", 0.4357, 0.8763, 0.8415], ["Br", "2i", 0.2088, 0.7627, 0.2093], ["Br", "2i", 0.4007, 0.8117, 0.6892]], "relaxed_in": "r²SCAN+rVV10", "starting_structure": "a measured one from the Crystallography Open Database"}, "ground_state": {"method": "r²SCAN+rVV10", "program": "dft", "energy_above_hull_meV_per_atom": 152, "magnetic_order": "none"}, "notes_on_the_results": {"notes": ["Without the coupling, neither edge is a threefold level that lies clear of the other bands, so no split-off energy is given.", "The remaining notes are on the crystal's structure and ground state.", "Its volume ends 6% smaller than in the measured structure from which it began. The calculation leaves out thermal and zero-point expansion."]}, "run_times": {"this_property": ["r²SCAN single point, 2 runs (54 atoms): 8 s (24 k-points) and 41 s (72 k-points) on 16 vCPUs (Intel Xeon).", "r²SCAN single point with band energies, 2 runs (54 atoms, 24 k-points): 28 s (bands at 68 k-points) and 35 s (bands at 66 k-points) on 16 vCPUs (Intel Xeon).", "r²SCAN+SOC single point with band energies (54 atoms, 24 k-points, with a search for the band edges over many further k-points): 27 s on 16 vCPUs (Intel Xeon).", "Together these used 37 vCPU-minutes."]}}